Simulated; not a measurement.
{"formula": "BaCu2(PO4)2", "space_group": "P-1", "property": "orbital make-up of the electronic states", "method": {"name": "r²SCAN+U (U = 3 eV on Cu), with Löwdin's projections of the states", "program": "our DFT code", "known_error": "In our tests on eleven compounds of Cr to Ni, VASP's U, which acts on other orbitals than our DFT code's, gave the d states 1 to 9 points more of the valence edge, in one made the lowest empty state another band's, and moved the d states' centre up by up to 0.4 eV and the anion's p down by up to 0.6 in the five where those were compared, while another choice of orbitals often changes a share by 10 to 60% of itself."}, "notes": ["Our DFT code projects the states on free atoms' orbitals, made orthogonal by Löwdin's method, and our own script averages over energy, so counts and shares are approximate.", "A shell's centre is the mean energy of the middle 80% of its filled states, over all its element's atoms, and its marks are the means around their 10% and 90% points. Its count includes its share of the bonds, so a formally empty shell has one too.", "What a shell has below the lowest energy that is counted, as in the 2s bands of N, O and F, is left out, so its count can be short.", "Energies are from the valence-band top, and states are counted down to −12 eV, or −17 for Ba 5p. A shell may have gaps between its marks, so its centre is a mean and needn't be a level. Weight in a distant band can pull a mark far out, and the centre too.", "The U lowers the filled states of the shell that it acts on and raises the empty ones, so these figures depend on its size.", "The shares of the highest filled and the lowest empty state are means over any states that are degenerate with them. Those within 0.3 eV can differ, since a flatter band nearby can outweigh that state.", "The rest of the states lies in shells that aren't named, such as most elements' outer s, or in no orbital, as between the atoms. Most metals' empty p shells aren't projected on, so their neighbours' counts and shares take in part of that weight.", "The empty d shell of Ba is projected on for the shares, and not for the counts.", "The d shell of Ba is wide enough to take in part of the neighbours' states, so its weight in the filled states can be too high.", "These states are calculated without spin–orbit coupling, which would split Ba 5p.", "The remaining notes are on the crystal's structure and ground state.", "In our tests on ten oxides and oxychlorides of divalent Cu, the gap in r²SCAN with a U missed measured ones by 0.4 eV on average, and was from 1.0 too narrow to 0.4 too wide.", "r²SCAN+U can choose the wrong magnetic order, or give one to a crystal that really has none.", "With a U, an order of the d orbitals can distort a crystal far more than it really does."], "caution": "The crystal's structure or ground state is in some doubt; see the notes after the results.", "structure": {"cell": {"a": 4.758, "b": 4.821, "c": 8.106, "alpha": 87.58, "beta": 75.4, "gamma": 63.53}, "sites": [["Ba", "1a", 0, 0, 0], ["Cu", "2i", 0.3281, 0.8142, 0.4903], ["P", "2i", 0.1768, 0.3987, 0.2751], ["O", "2i", 0.1442, 0.7193, 0.326], ["O", "2i", 0.1581, 0.6036, 0.668], ["O", "2i", 0.3, 0.3355, 0.0826], ["O", "2i", 0.4228, 0.135, 0.3609]], "relaxed_in": "r²SCAN+U (U = 3 eV on Cu)", "starting_structure": "a calculated one from the Open Quantum Materials Database"}, "values": {"filled_shells": {"Ba 5p": {"electrons_per_atom": 6.0, "centre_eV": -10.31, "lower_mark_eV": -10.4, "upper_mark_eV": -9.6}, "Cu 3d": {"electrons_per_atom": 9.2, "centre_eV": -3.38, "lower_mark_eV": -5.6, "upper_mark_eV": -1.4}, "P 3p": {"electrons_per_atom": 1.1, "centre_eV": -5.08, "lower_mark_eV": -7.0, "upper_mark_eV": -2.2}, "O 2p": {"electrons_per_atom": 5.1, "centre_eV": -2.92, "lower_mark_eV": -6.7, "upper_mark_eV": -0.5}}, "shares_within_0.3_eV_of_the_valence_band_top_percent": {"O 2p": 86, "Cu 3d": 11, "Ba 5d": 1, "the rest": 2}, "shares_within_0.3_eV_of_the_conduction_band_bottom_percent": {"Cu 3d": 69, "O 2p": 24, "P 3p": 1, "the rest": 5}, "shares_of_the_highest_filled_state_percent": {"O 2p": 86, "Cu 3d": 11, "the rest": 2}, "shares_of_the_lowest_empty_state_percent": {"Cu 3d": 71, "O 2p": 22, "P 3p": 1, "the rest": 6}}, "ground_state": {"method": "r²SCAN+U", "program": "our DFT code", "energy_above_hull_meV_per_atom": 1, "magnetic_order": "antiferromagnetic"}, "notes_on_the_results": {"notes": ["The highest energy at which Ba 5p holds most of the states is −10.15 eV, and the next band begins 1.30 eV above that.", "The remaining notes are on the crystal's structure and ground state.", "The crystal's relaxation began in space group R-3 with 13 atoms in the primitive cell, and didn't keep that symmetry.", "The electrons with a U may settle in several states, and this is the lowest that a search found in this cell."]}, "run_times": {"this_property": ["Our DFT code, r²SCAN+U single point with density of states, 2 runs (13 atoms, 144 k-points, 1,274-point k-mesh for the density of states, spin-polarised): 2.7 to 3.4 min each on 16 vCPUs (AMD EPYC).", "Of these, the runs added for the analysis of the shells (methods run: r²SCAN+U) used 54 vCPU-minutes.", "Of these, the runs added for the analysis of the band edges (methods run: r²SCAN+U) used 43 vCPU-minutes.", "A calculation may also rest on runs that weren't added for it."]}}